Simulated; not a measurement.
{"formula": "Sr3Cr2O8", "space_group": "C2", "property": "the electronic and static permittivities, Born charges and optical vibrations at Γ", "method": {"name": "the dielectric response, starting from the crystal as relaxed in r²SCANh", "program": "our DFT code", "run_in": "PBEsol+U", "as_run": ["Perturbation theory here doesn't take r²SCANh with spin, so the crystal was relaxed again in PBEsol+U, with a U of 2.8 eV on Cr. Its cell is then 1.2% smaller, and its gap on the k-mesh is 0.45 eV."], "in_general": "Perturbation theory gives the electronic permittivity and Born charges, without dispersion corrections. Where it can't take the ground state's functional, the crystal is relaxed in another. Harmonic vibrations give the ions' part. Against measurements, r²SCAN's electronic permittivity was typically 5% off (HSE06's 2%), at worst 31% high or 66% low, and the top frequency 3%. Across 120 crystals, r²SCAN's static permittivity was typically 4% off below 20, and 21% above. Our DFT code gives the electrons' response and force constants. A repeat uses VASP. Our own scripts take slopes where VASP gives only forces or Berry phases, impose symmetry and sum rules, find the modes, and apply Gonze and Lee's formulas.", "caveats": ["In our tests on other crystals, without a U, PBEsol's electronic permittivity was typically 10% above measurement, and more at narrow gaps."]}, "notes": ["Our DFT code calculated the response to a field and the vibrations at Γ by perturbation theory in PBEsol+U, for the relaxed crystal, in its magnetic order."], "caution": "Some of these results are doubtful; see the notes after them.", "structure": {"cell": {"a": 9.603, "b": 5.555, "c": 7.422, "beta": 115.39}, "sites": [["Sr", "2a", 0, 0, 0], ["Sr", "4c", 0.2029, 0.9648, 0.6096], ["Cr", "4c", 0.0942, 0.4659, 0.7829], ["O", "4c", 0.0131, 0.718, 0.2972], ["O", "4c", 0.0202, 0.2224, 0.3125], ["O", "4c", 0.1744, 0.4242, 0.0294], ["O", "4c", 0.2307, 0.4705, 0.6956]], "relaxed_in": "r²SCANh", "starting_structure": "a measured one from the Crystallography Open Database"}, "values": {"electronic_permittivity": 5.52, "static_permittivity": null, "refractive_index": 2.35, "birefringence": 0.13, "lowest_optical_vibration_at_Γ_in_cm⁻¹": -31, "highest_vibration_at_Γ_without_the_longitudinal_shift_in_cm⁻¹": 856, "highest_vibration_at_Γ_with_the_longitudinal_shift_in_cm⁻¹": 919}, "notes_on_the_results": {"notes": ["Perturbation theory here doesn't take r²SCANh with spin, so the crystal was relaxed again in PBEsol+U, with a U of 2.8 eV on Cr. Its cell is then 1.2% smaller, and its gap on the k-mesh is 0.45 eV. In our tests on other crystals, without a U, PBEsol's electronic permittivity was typically 10% above measurement, and more at narrow gaps.", "Electronic permittivity ε∞, with the ions held: 5.78 along b, and from 5.17 to 5.62 in the plane of a and c, with a mean of 5.52. Well below the gap and above the vibrations, the mean gives a refractive index of 2.350, and the birefringence is 0.130.", "Born charges in e, as means over directions, with their range over an element's sites: Sr +2.69 to +2.90, Cr +3.56, O −2.05 to −1.87.", "The static permittivity is too unsure to count as a result. A polar vibration, at 31i cm⁻¹, is too near zero to tell whether the crystal would distort, since for such a vibration a real frequency under 32 cm⁻¹ can't be told from an imaginary one. From the electrons and the real vibrations alone, the static permittivity would be 25.1 along b, and from 12.8 to 38.0 in the plane of a and c, with a mean of 25.3.", "Optical vibrations at Γ, without the longitudinal shift, run from 31i to 856 cm⁻¹, and number 36. The lowest one's kinetic energy is 100% O, and the highest one's 72% O and 28% Cr. With the field that a long polar wave brings, the highest frequency in any direction is 919 cm⁻¹.", "By site, the lowest vibration's kinetic energy is 36% O2, 32% O4 and 31% O1."], "on_the_method": {"caveats": ["The static permittivity is too unsure to count as a result. A polar vibration, at 31i cm⁻¹, is too near zero to tell whether the crystal would distort, since for such a vibration a real frequency under 32 cm⁻¹ can't be told from an imaginary one."]}}, "run_times": {"this_calculation": ["Our DFT code, PBEsol+U single point, 4 runs (13 atoms, spin-polarised): from 8 s (30 k-points, light settings) to 17 s (48 k-points) on 4 vCPUs (AMD EPYC), summing to 47 s.", "Our DFT code, PBEsol+U single point, 2 runs (13 atoms, 240 k-points, spin-polarised): 33 to 36 s each on 16 vCPUs (Intel Xeon).", "Our DFT code, PBEsol+U search for the lowest filling of the orbitals, 2 runs (13 atoms, 16 k-points, spin-polarised, light settings): 5 to 67 s each on 4 vCPUs (AMD EPYC).", "Our DFT code, PBEsol+U relaxation (13 atoms, 108 k-points, spin-polarised, 9 steps): 77 s on 16 vCPUs (AMD EPYC).", "Our DFT code, PBEsol+U single point with band energies, 3 runs (13 atoms, 240 k-points, spin-polarised): from 18 s (bands at 45 k-points) to 46 s (bands at 189 k-points) on 16 vCPUs, summing to 83 s.", "Our DFT code, PBEsol+U DFPT Γ-point phonons, permittivity and Born charges with their ground state (13 atoms, 240 k-points, 288-point k-mesh for the field's response in a reduced basis, spin-polarised): 41 min on 16 vCPUs (Intel Xeon).", "Together these used 12 vCPU-hours."]}}